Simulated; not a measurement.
{"material": "Ti on F-terminated diamond(110)", "family": "contacts to diamond", "design": {"semiconductor": "diamond", "face": "(110)", "contact": "Ti", "termination": "F"}, "name": "Ti on F-terminated diamond(110)", "semiconductor": "diamond", "semiconductor_face": "(110)", "contact": "Ti", "contact_structure": "hcp", "contact_space_group": "P6_3/mmc", "spin": "none, so any magnetic order is left out", "terminating_element": "F", "segregated_element": null, "method": "Periodic cells of alternating semiconductor and contact, each with two interfaces and its own orientation of the contact, which takes the strain. The learned potential PET-MAD chose each cell's endings and arrangement. Our DFT code then relaxed all but the semiconductor's middle in r²SCAN (PAW, 480 eV). A barrier joins r²SCAN's Fermi level to the bulk's HSE06 band edges through the electrostatic potential in that middle, with spin–orbit coupling in the valence edge. It and the interface energy are means of the cell's two interfaces. The interface energy is against the bulk semiconductor and the strained contact, whose strain energy is the learned potential's, at the chemical potentials given, which are in the middle of any range that is left free, and against the pure element for any added atoms. That with no reservoir has each cell at the potentials that favour it least, of those that the two crystals allow. A relaxation has settled once its forces are under 0.12 eV/Å and the next step promises under 0.03 eV, or once they are under 0.35 eV/Å and two steps have gained under 0.03 eV.", "check_against_measurements": {"summary": "This method failed its comparison with measurements on such contacts. Against published hole barriers of 38 contacts on bare or terminated diamond, it was 0.62 eV off (root mean square), and 0.31 eV too high on average. The difference between two contacts or terminations was 0.66 eV off, which ties with the 0.67 eV of predicting none. Compounds and interface energies are unchecked. That comparison came before terminated faces were made to keep their order, and a rerun of most of those cases was no better. The calculated gap is 5.30 eV, against a measured 5.47 (as quoted by Baumann and Nemanich, Journal of Applied Physics 83, 2072, 1998). So these values are this method's, and aren't known to be a real contact's.", "properties": {}}, "notes": ["the interface energy includes the added atoms' binding, against their own gas or crystal, so it can be negative", "every interface is clean and at 0 K; the search lets the outer 3 to 4 Å of each crystal mix, which for a reactive metal can take up most or all of the contact, as that may be only 11 Å thick", "the search is short and can miss the lowest arrangement, and the barriers have no image lowering or band bending", "the k-mesh is shifted to leave out the zone's centre, so states at a band's very edge aren't sampled; a negative barrier means that the Fermi level lies in the band, and its size is rough", "VASP supplied the band edges' small steps from the k-mesh to the true extrema, and the spin–orbit shift", "each face has one terminating atom for each of its outer atoms, and the search favoured arrangements that keep that layer on it under the contact"], "caution": "Some of these results are doubtful; see the notes after them.", "electron_barrier_eV": 2.04, "hole_barrier_eV": 3.26, "hse06_band_gap_eV": 5.3, "interface_energy_J_per_m2": -3.74, "interface_energy_with_no_reservoir_J_per_m2": -3.74, "values_are": "means over the cells", "cells_without_a_result": 0, "barrier_standard_error_eV": 0.25, "barrier_standard_error_is": "from the difference between a cell's two interfaces", "chemical_potentials_against_the_elements_eV": {"C": 0.0, "Ti": 0.0}, "cells": [{"contact_face": "(0001)", "contact_strains_percent": [4.0, -0.9], "area_angstrom2": 53.8, "formula": "C156F24Ti42", "electron_barrier_eV": 2.36, "hole_barrier_eV": 2.93, "interface_energy_J_per_m2": -4.45, "k_mesh": [6, 4, 1], "largest_force_eV_per_angstrom": 0.553, "relaxation_settled": false, "thickest_mixed_layer_angstrom": 0.0, "contact_atoms": 42, "contact_atoms_over_3.6_angstrom_from_the_semiconductors": 42, "structure_from_the_learned_potential": {"lattice_angstrom": [[-5.035, 0.0, 0.0], [-2.518, -10.682, 0.0], [-0.714, 1.059, 33.432]], "species": ["Ti", "Ti", "Ti", "Ti", "Ti", "Ti", "Ti", "Ti", "Ti", "Ti", "Ti", "Ti", "Ti", "Ti", "F", "F", "F", "F", "F", "F", "F", "F", "F", "F", "F", "F", "C", "C", "C", "C", "C", "C", "C", "C", "C", "C", "C", "C", "C", "C", "C", "C", "C", "C", "C", "C", "C", "C", "C", "C", "C", "C", "C", "C", "C", "C", "C", "C", "C", "C", "C", "C", "C", "C", "C", "C", "C", "C", "C", "C", "C", "C", "C", "C", "C", "C", "C", "C", "C", "C", "C", "C", "C", "C", "C", "C", "C", "C", "C", "C", "C", "C", "C", "C", "C", "C", "C", "C", "C", "C", "C", "C", "C", "C", "C", "C", "C", "C", "C", "C", "C", "C", "C", "C", "C", "C", "C", "C", "C", "C", "C", "C", "C", "C", "C", "C", "C", "C", "C", "C", "C", "C", "C", "C", "C", "C", "C", "C", "C", "C", "C", "C", "C", "C", "C", "C", "C", "C", "C", "C", "C", "C", "C", "C", "C", "C", "C", "C", "C", "C", "C", "C", "C", "C", "C", "C", "C", "C", "C", "C", "C", "C", "C", "C", "C", "C", "C", "C", "C", "C", "C", "C", "F", "F", "F", "F", "F", "F", "F", "F", "F", "F", "F", "F", "Ti", "Ti", "Ti", "Ti", "Ti", "Ti", "Ti", "Ti", "Ti", "Ti", "Ti", "Ti", "Ti", "Ti", "Ti", "Ti", "Ti", "Ti", "Ti", "Ti", "Ti", "Ti", "Ti", "Ti", "Ti", "Ti", "Ti", "Ti"], "cartesian_positions_angstrom": [[-5.496, -4.39, -12.637], [-3.001, -8.895, -12.613], [-5.533, -7.462, -12.627], [-3.038, -5.839, -12.588], [-5.498, -1.291, -12.574], [-3.072, -2.833, -12.483], [-5.564, -10.494, -12.502], [-1.177, -2.859, -10.507], [-6.269, -5.872, -10.513], [-3.701, -10.458, -10.458], [-3.78, -7.417, -10.454], [-6.286, -8.887, -10.364], [-3.789, -4.406, -10.256], [-3.755, -1.307, -10.227], [-2.528, -0.464, -8.182], [-2.52, -4.012, -8.174], [-2.527, -7.583, -8.179], [-5.032, -0.467, -8.18], [-5.031, -7.587, -8.186], [-5.025, -4.007, -8.181], [-3.773, -2.307, -8.1], [-6.294, -5.857, -8.13], [-6.288, -9.425, -8.117], [-3.768, -5.856, -8.103], [-1.258, -2.314, -8.101], [-3.768, -9.439, -8.081], [-1.256, -5.306, -6.854], [-2.52, -8.047, -6.854], [-2.519, -4.486, -6.858], [-6.296, -8.866, -6.846], [-2.517, -0.926, -6.86], [-5.028, -4.487, -6.863], [-5.031, -8.049, -6.859], [-1.26, -1.752, -6.846], [-5.035, -0.926, -6.855], [-3.772, -5.306, -6.838], [-3.777, -1.743, -6.834], [-3.774, -8.874, -6.83], [-2.516, -7.1, -5.666], [-6.297, -9.806, -5.666], [-1.255, -2.685, -5.662], [-2.518, -10.66, -5.668], [-2.519, -3.541, -5.669], [-5.031, -7.095, -5.671], [-5.038, -10.659, -5.669], [-6.293, -6.24, -5.659], [-3.775, -6.242, -5.658], [-5.03, -3.543, -5.672], [-3.775, -2.688, -5.661], [-3.778, -9.806, -5.65], [-2.518, -4.451, -4.4], [-3.778, -5.34, -4.395], [-2.514, -8.009, -4.404], [-5.034, -8.006, -4.408], [-6.291, -8.898, -4.401], [-1.262, -1.782, -4.407], [-5.039, -4.451, -4.408], [-5.035, -0.896, -4.404], [-3.774, -8.896, -4.398], [-2.519, -0.891, -4.407], [-3.775, -1.782, -4.4], [-1.259, -5.339, -4.404], [0.0, 0.0, -3.147], [-1.259, -2.67, -3.147], [-2.518, -7.121, -3.147], [-3.777, -9.792, -3.147], [-2.518, 0.0, -3.147], [-3.777, -2.67, -3.147], [-5.036, -7.121, -3.147], [-6.294, -9.792, -3.147], [-5.036, -3.561, -3.147], [-6.294, -6.231, -3.147], [-2.518, -3.561, -3.147], [-3.777, -6.231, -3.147], [-6.294, -8.902, -1.888], [-5.036, -0.89, -1.888], [-1.259, -5.341, -1.888], [-2.518, -8.011, -1.888], [-3.777, -8.902, -1.888], [-2.518, -0.89, -1.888], [-3.777, -5.341, -1.888], [-5.036, -8.011, -1.888], [-3.777, -1.78, -1.888], [-5.036, -4.451, -1.888], [-1.259, -1.78, -1.888], [-2.518, -4.451, -1.888], [-5.036, -7.121, -0.629], [-6.294, -9.792, -0.629], [-5.036, -3.561, -0.629], [-6.294, -6.231, -0.629], [-2.518, -7.121, -0.629], [-3.777, -9.792, -0.629], [-2.518, -3.561, -0.629], [-3.777, -6.231, -0.629], [-2.518, 0.0, -0.629], [-3.777, -2.67, -0.629], [0.0, 0.0, -0.629], [-1.259, -2.67, -0.629], [-3.777, -5.341, 0.629], [-5.036, -8.011, 0.629], [-3.777, -1.78, 0.629], [-5.036, -4.451, 0.629], [-6.294, -5.341, 0.629], [-2.518, -8.011, 0.629], [-1.259, -1.78, 0.629], [-2.518, -4.451, 0.629], [-3.777, -8.902, 0.629], [-2.518, -0.89, 0.629], [-6.294, -8.902, 0.629], [-5.036, -0.89, 0.629], [-2.518, -3.561, 1.888], [-3.777, -6.231, 1.888], [-2.518, 0.0, 1.888], [-3.777, -2.67, 1.888], [-5.036, -3.561, 1.888], [-6.294, -6.231, 1.888], [0.0, 0.0, 1.888], [-1.259, -2.67, 1.888], [-2.518, -7.121, 1.888], [-3.777, -9.792, 1.888], [-5.036, -7.121, 1.888], [-6.294, -9.792, 1.888], [-1.259, -1.78, 3.147], [-2.518, -4.451, 3.147], [-3.777, -8.902, 3.147], [-2.518, -0.89, 3.147], [-3.777, -1.78, 3.147], [-5.036, -4.451, 3.147], [-6.294, -8.902, 3.147], [-5.036, -0.89, 3.147], [-1.259, -5.341, 3.147], [-2.518, -8.011, 3.147], [-3.777, -5.341, 3.147], [-5.036, -8.011, 3.147], [-2.519, -10.678, 4.406], [-6.297, -6.23, 4.408], [-3.783, -9.792, 4.402], [-3.777, -6.234, 4.405], [-3.778, -2.673, 4.405], [-2.519, -7.118, 4.404], [-5.038, -7.121, 4.406], [-1.26, -2.672, 4.401], [-2.518, -3.56, 4.408], [-5.038, -3.561, 4.405], [-6.298, -9.789, 4.408], [-5.042, -10.683, 4.408], [-3.78, -8.899, 5.664], [-3.779, -1.78, 5.663], [-1.264, -5.337, 5.664], [-1.261, -1.781, 5.658], [-5.038, -8.014, 5.668], [-5.036, -0.897, 5.661], [-3.783, -5.338, 5.657], [-6.297, -8.898, 5.665], [-5.04, -4.456, 5.665], [-2.52, -8.016, 5.662], [-2.523, -4.458, 5.661], [-2.519, -0.9, 5.662], [-1.259, -2.687, 6.916], [-3.779, -9.812, 6.92], [-6.293, -6.244, 6.918], [-3.777, -2.685, 6.926], [-6.296, -9.814, 6.925], [-2.522, -10.668, 6.926], [-5.038, -10.668, 6.927], [-2.52, -3.541, 6.93], [-5.035, -7.104, 6.933], [-3.776, -6.247, 6.919], [-2.518, -7.101, 6.928], [-5.033, -3.543, 6.93], [-1.268, -1.753, 8.096], [-3.773, -5.303, 8.097], [-1.255, -5.312, 8.11], [-3.772, -8.876, 8.102], [-3.781, -1.748, 8.107], [-5.044, -0.929, 8.114], [-6.296, -8.874, 8.11], [-5.034, -4.485, 8.118], [-5.032, -8.055, 8.115], [-2.511, -4.487, 8.112], [-2.523, -0.927, 8.118], [-2.517, -8.049, 8.109], [-1.287, -2.308, 9.359], [-6.277, -5.858, 9.37], [-3.765, -9.411, 9.386], [-3.77, -5.851, 9.382], [-3.778, -2.298, 9.39], [-6.282, -9.417, 9.396], [-5.048, -0.444, 9.423], [-5.039, -7.568, 9.43], [-2.509, -0.452, 9.43], [-2.528, -7.56, 9.421], [-5.016, -4.019, 9.442], [-2.508, -4.01, 9.437], [-3.711, -7.894, 11.45], [-3.715, -4.874, 11.452], [-3.716, -1.75, 11.65], [-1.273, -3.313, 11.614], [-6.271, -9.394, 11.672], [-1.174, -0.201, 11.83], [-6.289, -6.382, 11.992], [-4.519, -3.383, 13.731], [-4.264, -6.349, 13.782], [-4.558, -9.26, 13.836], [-1.93, -1.784, 13.863], [-2.03, -4.664, 13.856], [-4.398, -0.294, 13.9], [-2.083, -8.077, 13.893], [-6.227, -9.444, 16.268], [-3.75, -7.874, 16.229], [-6.242, -6.366, 16.051], [-3.722, -1.824, 16.203], [-1.219, -0.202, 16.204], [-3.741, -4.802, 16.182], [-1.173, -3.269, 16.233], [-4.49, -9.404, 18.512], [-1.95, -7.879, 18.468], [-4.521, -6.316, 18.441], [-1.996, -1.75, 18.492], [-4.498, -0.276, 18.522], [-1.974, -4.878, 18.431], [-4.458, -3.281, 18.498]]}, "structure_relaxed_in_r2scan": {"lattice_angstrom": [[-5.035, 0.0, 0.0], [-2.518, -10.682, 0.0], [-0.921, 0.833, 35.055]], "species": ["Ti", "Ti", "Ti", "Ti", "Ti", "Ti", "Ti", "Ti", "Ti", "Ti", "Ti", "Ti", "Ti", "Ti", "F", "F", "F", "F", "F", "F", "F", "F", "F", "F", "F", "F", "C", "C", "C", "C", "C", "C", "C", "C", "C", "C", "C", "C", "C", "C", "C", "C", "C", "C", "C", "C", "C", "C", "C", "C", "C", "C", "C", "C", "C", "C", "C", "C", "C", "C", "C", "C", "C", "C", "C", "C", "C", "C", "C", "C", "C", "C", "C", "C", "C", "C", "C", "C", "C", "C", "C", "C", "C", "C", "C", "C", "C", "C", "C", "C", "C", "C", "C", "C", "C", "C", "C", "C", "C", "C", "C", "C", "C", "C", "C", "C", "C", "C", "C", "C", "C", "C", "C", "C", "C", "C", "C", "C", "C", "C", "C", "C", "C", "C", "C", "C", "C", "C", "C", "C", "C", "C", "C", "C", "C", "C", "C", "C", "C", "C", "C", "C", "C", "C", "C", "C", "C", "C", "C", "C", "C", "C", "C", "C", "C", "C", "C", "C", "C", "C", "C", "C", "C", "C", "C", "C", "C", "C", "C", "C", "C", "C", "C", "C", "C", "C", "C", "C", "C", "C", "C", "C", "F", "F", "F", "F", "F", "F", "F", "F", "F", "F", "F", "F", "Ti", "Ti", "Ti", "Ti", "Ti", "Ti", "Ti", "Ti", "Ti", "Ti", "Ti", "Ti", "Ti", "Ti", "Ti", "Ti", "Ti", "Ti", "Ti", "Ti", "Ti", "Ti", "Ti", "Ti", "Ti", "Ti", "Ti", "Ti"], "cartesian_positions_angstrom": [[-5.065, -3.661, -13.189], [-2.406, -8.13, -13.362], [-4.928, -6.965, -13.185], [-2.667, -5.226, -13.201], [-5.04, -0.796, -13.166], [-2.509, -2.176, -13.033], [-5.228, -9.856, -13.024], [-0.7, -2.211, -10.923], [-5.829, -5.316, -11.241], [-3.128, -9.744, -11.246], [-3.231, -6.832, -11.027], [-5.944, -8.228, -10.924], [-3.324, -3.792, -11.02], [-3.453, -0.718, -10.785], [-2.525, -0.427, -8.217], [-2.521, -3.956, -8.11], [-2.512, -7.573, -8.134], [-5.275, -0.498, -9.83], [-5.038, -7.655, -8.207], [-5.04, -3.976, -8.121], [-3.848, -2.182, -8.198], [-6.315, -5.87, -8.096], [-6.405, -9.551, -8.071], [-3.804, -5.862, -8.088], [-1.194, -2.221, -8.172], [-3.715, -9.528, -8.057], [-1.264, -5.31, -6.861], [-2.518, -8.07, -6.856], [-2.528, -4.48, -6.854], [-6.313, -8.926, -6.86], [-2.527, -0.892, -6.916], [-5.045, -4.472, -6.858], [-5.042, -8.101, -6.902], [-1.226, -1.672, -6.895], [-5.049, -0.856, -6.8], [-3.79, -5.308, -6.848], [-3.834, -1.663, -6.896], [-3.763, -8.92, -6.856], [-2.523, -7.114, -5.674], [-6.299, -9.814, -5.642], [-1.264, -2.663, -5.697], [-2.52, -10.679, -5.63], [-2.523, -3.534, -5.673], [-5.04, -7.122, -5.696], [-5.04, -10.673, -5.681], [-6.299, -6.245, -5.675], [-3.783, -6.248, -5.67], [-5.043, -3.529, -5.683], [-3.784, -2.665, -5.702], [-3.779, -9.811, -5.641], [-2.522, -4.453, -4.411], [-3.784, -5.341, -4.405], [-2.52, -8.017, -4.404], [-5.038, -8.015, -4.411], [-6.293, -8.904, -4.402], [-1.26, -1.775, -4.406], [-5.037, -4.443, -4.412], [-5.04, -0.884, -4.381], [-3.783, -8.905, -4.4], [-2.517, -0.892, -4.412], [-3.779, -1.771, -4.41], [-1.257, -5.341, -4.408], [0.0, 0.0, -3.147], [-1.259, -2.67, -3.147], [-2.518, -7.121, -3.147], [-3.777, -9.792, -3.147], [-2.518, 0.0, -3.147], [-3.777, -2.67, -3.147], [-5.036, -7.121, -3.147], [-6.294, -9.792, -3.147], [-5.036, -3.561, -3.147], [-6.294, -6.231, -3.147], [-2.518, -3.561, -3.147], [-3.777, -6.231, -3.147], [-6.294, -8.902, -1.888], [-5.036, -0.89, -1.888], [-1.259, -5.341, -1.888], [-2.518, -8.011, -1.888], [-3.777, -8.902, -1.888], [-2.518, -0.89, -1.888], [-3.777, -5.341, -1.888], [-5.036, -8.011, -1.888], [-3.777, -1.78, -1.888], [-5.036, -4.451, -1.888], [-1.259, -1.78, -1.888], [-2.518, -4.451, -1.888], [-5.036, -7.121, -0.629], [-6.294, -9.792, -0.629], [-5.036, -3.561, -0.629], [-6.294, -6.231, -0.629], [-2.518, -7.121, -0.629], [-3.777, -9.792, -0.629], [-2.518, -3.561, -0.629], [-3.777, -6.231, -0.629], [-2.518, 0.0, -0.629], [-3.777, -2.67, -0.629], [0.0, 0.0, -0.629], [-1.259, -2.67, -0.629], [-3.777, -5.341, 0.629], [-5.036, -8.011, 0.629], [-3.777, -1.78, 0.629], [-5.036, -4.451, 0.629], [-6.294, -5.341, 0.629], [-2.518, -8.011, 0.629], [-1.259, -1.78, 0.629], [-2.518, -4.451, 0.629], [-3.777, -8.902, 0.629], [-2.518, -0.89, 0.629], [-6.294, -8.902, 0.629], [-5.036, -0.89, 0.629], [-2.518, -3.561, 1.888], [-3.777, -6.231, 1.888], [-2.518, 0.0, 1.888], [-3.777, -2.67, 1.888], [-5.036, -3.561, 1.888], [-6.294, -6.231, 1.888], [0.0, 0.0, 1.888], [-1.259, -2.67, 1.888], [-2.518, -7.121, 1.888], [-3.777, -9.792, 1.888], [-5.036, -7.121, 1.888], [-6.294, -9.792, 1.888], [-1.259, -1.78, 3.147], [-2.518, -4.451, 3.147], [-3.777, -8.902, 3.147], [-2.518, -0.89, 3.147], [-3.777, -1.78, 3.147], [-5.036, -4.451, 3.147], [-6.294, -8.902, 3.147], [-5.036, -0.89, 3.147], [-1.259, -5.341, 3.147], [-2.518, -8.011, 3.147], [-3.777, -5.341, 3.147], [-5.036, -8.011, 3.147], [-2.516, -10.678, 4.42], [-6.294, -6.242, 4.414], [-3.772, -9.793, 4.414], [-3.778, -6.245, 4.415], [-3.776, -2.671, 4.387], [-2.517, -7.129, 4.417], [-5.038, -7.13, 4.415], [-1.26, -2.674, 4.39], [-2.52, -3.565, 4.382], [-5.034, -3.563, 4.383], [-6.294, -9.792, 4.42], [-5.032, -10.674, 4.419], [-3.777, -8.909, 5.687], [-3.776, -1.778, 5.646], [-1.258, -5.336, 5.662], [-1.259, -1.776, 5.646], [-5.036, -8.013, 5.686], [-5.034, -0.896, 5.67], [-3.775, -5.34, 5.668], [-6.297, -8.906, 5.695], [-5.033, -4.458, 5.612], [-2.52, -8.011, 5.688], [-2.517, -4.457, 5.614], [-2.518, -0.893, 5.672], [-1.26, -2.708, 6.85], [-3.775, -9.827, 6.97], [-6.288, -6.204, 6.969], [-3.777, -2.704, 6.852], [-6.294, -9.83, 6.976], [-2.518, -10.709, 6.977], [-5.034, -10.707, 6.981], [-2.52, -3.572, 6.842], [-5.031, -7.076, 6.948], [-3.771, -6.209, 6.973], [-2.511, -7.074, 6.953], [-5.034, -3.572, 6.84], [-1.255, -1.88, 8.109], [-3.781, -5.082, 8.284], [-1.261, -5.09, 8.27], [-3.775, -8.856, 8.149], [-3.776, -1.879, 8.11], [-5.033, -1.034, 8.171], [-6.294, -8.858, 8.156], [-5.041, -4.431, 8.001], [-5.035, -8.012, 8.129], [-2.52, -4.429, 8.002], [-2.515, -1.04, 8.176], [-2.516, -8.01, 8.136], [-1.257, -2.633, 9.258], [-6.305, -5.505, 9.578], [-3.775, -9.402, 9.396], [-3.778, -5.502, 9.594], [-3.774, -2.627, 9.263], [-6.297, -9.397, 9.408], [-5.036, -0.562, 9.452], [-5.036, -7.37, 9.322], [-2.525, -0.583, 9.463], [-2.529, -7.377, 9.332], [-5.121, -4.315, 11.668], [-2.62, -2.904, 11.64], [-3.337, -7.466, 12.871], [-3.438, -4.35, 12.853], [-3.349, -1.266, 12.698], [-0.91, -2.822, 12.779], [-5.816, -8.933, 12.792], [-0.912, 0.176, 12.954], [-5.88, -5.921, 12.783], [-4.153, -2.73, 14.907], [-4.104, -5.964, 14.976], [-4.136, -8.873, 15.014], [-1.701, -1.368, 15.015], [-1.521, -4.4, 14.889], [-4.064, 0.239, 14.915], [-1.629, -7.47, 15.005], [-5.888, -9.032, 17.339], [-3.477, -7.504, 17.423], [-5.98, -5.839, 17.289], [-3.504, -1.304, 17.331], [-0.867, 0.235, 17.295], [-3.344, -4.304, 17.217], [-0.898, -2.955, 17.337], [-4.209, -9.064, 19.68], [-1.493, -7.455, 19.5], [-4.19, -5.777, 19.439], [-1.67, -1.34, 19.48], [-4.204, 0.206, 19.606], [-1.706, -4.46, 19.633], [-4.156, -2.862, 19.535]]}}, {"contact_face": "(0001)", "contact_strains_percent": [6.2, -5.7], "area_angstrom2": 44.8, "formula": "C130F20Ti36", "electron_barrier_eV": 1.65, "hole_barrier_eV": 3.64, "interface_energy_J_per_m2": -3.35, "rough_electron_barriers_at_the_semiconductors_upper_and_lower_faces_from_the_field_in_its_middle_eV": [2.1, 1.21], "k_mesh": [4, 4, 1], "largest_force_eV_per_angstrom": 0.352, "relaxation_settled": false, "thickest_mixed_layer_angstrom": 0.0, "contact_atoms": 36, "contact_atoms_over_3.6_angstrom_from_the_semiconductors": 36, "structure_from_the_learned_potential": {"lattice_angstrom": [[-5.035, 3.561, 0.0], [-2.518, -7.121, 0.0], [-0.909, -2.715, 33.482]], "species": ["Ti", "Ti", "Ti", "Ti", "Ti", "Ti", "Ti", "Ti", "Ti", "Ti", "Ti", "Ti", "F", "F", "F", "F", "F", "F", "F", "F", "F", "F", "C", "C", "C", "C", "C", "C", "C", "C", "C", "C", "C", "C", "C", "C", "C", "C", "C", "C", "C", "C", "C", "C", "C", "C", "C", "C", "C", "C", "C", "C", "C", "C", "C", "C", "C", "C", "C", "C", "C", "C", "C", "C", "C", "C", "C", "C", "C", "C", "C", "C", "C", "C", "C", "C", "C", "C", "C", "C", "C", "C", "C", "C", "C", "C", "C", "C", "C", "C", "C", "C", "C", "C", "C", "C", "C", "C", "C", "C", "C", "C", "C", "C", "C", "C", "C", "C", "C", "C", "C", "C", "C", "C", "C", "C", "C", "C", "C", "C", "C", "C", "C", "C", "C", "C", "C", "C", "C", "C", "C", "C", "C", "C", "C", "C", "C", "C", "C", "C", "C", "C", "C", "C", "C", "C", "C", "C", "C", "C", "C", "C", "F", "F", "F", "F", "F", "F", "F", "F", "F", "F", "Ti", "Ti", "Ti", "Ti", "Ti", "Ti", "Ti", "Ti", "Ti", "Ti", "Ti", "Ti", "Ti", "Ti", "Ti", "Ti", "Ti", "Ti", "Ti", "Ti", "Ti", "Ti", "Ti", "Ti"], "cartesian_positions_angstrom": [[-0.392, -1.076, -12.652], [-5.41, -0.525, -12.643], [-2.943, -5.164, -12.623], [-5.473, -3.478, -12.58], [-2.991, -2.184, -12.527], [-3.009, 0.75, -12.496], [-1.214, -2.692, -10.548], [-1.245, 0.278, -10.526], [-6.297, -2.054, -10.458], [-3.81, -3.908, -10.402], [-3.833, 2.104, -10.261], [-3.81, -0.929, -10.217], [-6.301, -2.242, -8.153], [-3.795, -2.252, -8.142], [-3.773, 1.297, -8.137], [-1.254, -2.268, -8.14], [-2.508, -3.982, -8.142], [-3.79, -5.836, -8.123], [-5.022, 3.153, -8.142], [-5.021, -3.984, -8.131], [-2.516, -0.409, -8.15], [-5.022, -0.407, -8.14], [-2.514, -4.487, -6.848], [-6.283, -1.734, -6.854], [-1.255, -1.75, -6.86], [-5.035, 2.635, -6.844], [-3.77, -5.312, -6.84], [-3.773, -1.74, -6.846], [-5.026, -0.921, -6.845], [-3.773, 1.82, -6.842], [-2.513, -0.927, -6.852], [-5.027, -4.498, -6.834], [-6.292, -2.686, -5.672], [-2.513, -7.101, -5.662], [-1.256, 0.872, -5.659], [-1.255, -2.681, -5.666], [-2.517, 0.018, -5.664], [-5.031, 0.02, -5.662], [-3.777, 0.874, -5.663], [-5.031, -3.54, -5.666], [-2.515, -3.542, -5.665], [-3.773, -2.687, -5.669], [-1.256, -1.774, -4.397], [-5.034, 2.674, -4.404], [-5.036, -4.45, -4.399], [-2.519, -0.891, -4.401], [-6.295, -1.778, -4.407], [-3.776, 1.786, -4.405], [-5.034, -0.891, -4.406], [-3.774, -5.336, -4.404], [-2.515, -4.448, -4.406], [-3.776, -1.78, -4.409], [-2.518, 0.0, -3.147], [-3.777, -2.67, -3.147], [-5.036, -3.561, -3.147], [-3.777, 0.89, -3.147], [0.0, 0.0, -3.147], [-1.259, -2.67, -3.147], [-2.518, -3.561, -3.147], [-1.259, 0.89, -3.147], [-5.036, 0.0, -3.147], [-6.294, -2.67, -3.147], [-3.777, -5.341, -1.888], [-2.518, -0.89, -1.888], [-3.777, -1.78, -1.888], [-5.036, -4.451, -1.888], [-6.294, -1.78, -1.888], [-5.036, 2.67, -1.888], [-1.259, -1.78, -1.888], [-2.518, -4.451, -1.888], [-3.777, 1.78, -1.888], [-5.036, -0.89, -1.888], [-2.518, -3.561, -0.629], [-1.259, 0.89, -0.629], [-2.518, 0.0, -0.629], [-3.777, -2.67, -0.629], [-5.036, 0.0, -0.629], [-6.294, -2.67, -0.629], [0.0, 0.0, -0.629], [-1.259, -2.67, -0.629], [-5.036, -3.561, -0.629], [-3.777, 0.89, -0.629], [-1.259, -1.78, 0.629], [-2.518, -4.451, 0.629], [-3.777, -5.341, 0.629], [-2.518, -0.89, 0.629], [-3.777, 1.78, 0.629], [-5.036, -0.89, 0.629], [-6.294, -1.78, 0.629], [-5.036, 2.67, 0.629], [-3.777, -1.78, 0.629], [-5.036, -4.451, 0.629], [0.0, 0.0, 1.888], [-1.259, -2.67, 1.888], [-2.518, -3.561, 1.888], [-1.259, 0.89, 1.888], [-5.036, -3.561, 1.888], [-3.777, 0.89, 1.888], [-5.036, 0.0, 1.888], [-6.294, -2.67, 1.888], [-2.518, 0.0, 1.888], [-3.777, -2.67, 1.888], [-6.294, -1.78, 3.147], [-5.036, 2.67, 3.147], [-1.259, -1.78, 3.147], [-2.518, -4.451, 3.147], [-3.777, -1.78, 3.147], [-5.036, -4.451, 3.147], [-3.777, 1.78, 3.147], [-5.036, -0.89, 3.147], [-3.777, -5.341, 3.147], [-2.518, -0.89, 3.147], [-2.52, -3.557, 4.403], [-1.258, 0.888, 4.406], [-5.036, 0.0, 4.405], [-6.294, -2.67, 4.398], [-2.519, 0.005, 4.405], [-5.037, -3.554, 4.401], [-2.517, -7.119, 4.408], [-3.779, -2.672, 4.403], [-1.258, -2.675, 4.402], [-3.78, 0.89, 4.406], [-2.52, -4.454, 5.66], [-6.293, -1.775, 5.653], [-5.036, 2.67, 5.664], [-3.778, -5.338, 5.661], [-5.035, -0.891, 5.657], [-3.781, 1.784, 5.664], [-2.519, -0.898, 5.662], [-5.036, -4.452, 5.659], [-1.254, -1.778, 5.664], [-3.782, -1.777, 5.662], [-6.296, -2.688, 6.919], [-2.517, -3.54, 6.92], [-5.036, 0.017, 6.918], [-1.258, -2.692, 6.93], [-5.037, -3.543, 6.924], [-2.518, -7.11, 6.924], [-1.257, 0.869, 6.926], [-3.78, -2.685, 6.932], [-3.774, 0.874, 6.929], [-2.518, 0.018, 6.919], [-2.514, -4.478, 8.102], [-6.295, -1.744, 8.102], [-3.776, -5.295, 8.104], [-5.038, 2.637, 8.105], [-5.038, -0.924, 8.1], [-5.037, -4.485, 8.098], [-3.775, -1.737, 8.119], [-2.514, -0.922, 8.1], [-1.26, -1.74, 8.109], [-3.779, 1.819, 8.119], [-6.285, -2.222, 9.4], [-2.514, -3.941, 9.379], [-2.508, -0.363, 9.372], [-5.049, -0.378, 9.368], [-5.043, 3.182, 9.39], [-5.02, -3.941, 9.373], [-3.776, -5.788, 9.424], [-3.772, 1.334, 9.432], [-1.256, -2.224, 9.436], [-3.777, -2.206, 9.442], [-1.258, -0.866, 11.464], [-3.804, -4.959, 11.519], [-3.812, -1.945, 11.715], [-6.313, -0.238, 11.682], [-6.338, -3.184, 11.743], [-3.788, 0.967, 11.82], [-2.027, 0.466, 13.784], [-4.595, -3.707, 13.82], [-2.073, -2.424, 13.836], [-2.127, -5.361, 13.867], [-4.672, 2.359, 13.884], [-4.652, -0.674, 13.924], [-3.824, 0.935, 16.215], [-1.35, -0.827, 16.229], [-6.383, -0.221, 16.256], [-6.354, -3.193, 16.235], [-3.832, -2.06, 16.234], [-3.857, -5.004, 16.233], [-4.597, -0.659, 18.516], [-2.132, -2.389, 18.522], [-2.128, -5.393, 18.515], [-4.616, 2.304, 18.496], [-4.595, -3.601, 18.518], [-2.114, 0.583, 18.508]]}, "structure_relaxed_in_r2scan": {"lattice_angstrom": [[-5.035, 3.561, 0.0], [-2.518, -7.121, 0.0], [-1.108, -2.439, 35.393]], "species": ["Ti", "Ti", "Ti", "Ti", "Ti", "Ti", "Ti", "Ti", "Ti", "Ti", "Ti", "Ti", "F", "F", "F", "F", "F", "F", "F", "F", "F", "F", "C", "C", "C", "C", "C", "C", "C", "C", "C", "C", "C", "C", "C", "C", "C", "C", "C", "C", "C", "C", "C", "C", "C", "C", "C", "C", "C", "C", "C", "C", "C", "C", "C", "C", "C", "C", "C", "C", "C", "C", "C", "C", "C", "C", "C", "C", "C", "C", "C", "C", "C", "C", "C", "C", "C", "C", "C", "C", "C", "C", "C", "C", "C", "C", "C", "C", "C", "C", "C", "C", "C", "C", "C", "C", "C", "C", "C", "C", "C", "C", "C", "C", "C", "C", "C", "C", "C", "C", "C", "C", "C", "C", "C", "C", "C", "C", "C", "C", "C", "C", "C", "C", "C", "C", "C", "C", "C", "C", "C", "C", "C", "C", "C", "C", "C", "C", "C", "C", "C", "C", "C", "C", "C", "C", "C", "C", "C", "C", "C", "C", "F", "F", "F", "F", "F", "F", "F", "F", "F", "F", "Ti", "Ti", "Ti", "Ti", "Ti", "Ti", "Ti", "Ti", "Ti", "Ti", "Ti", "Ti", "Ti", "Ti", "Ti", "Ti", "Ti", "Ti", "Ti", "Ti", "Ti", "Ti", "Ti", "Ti"], "cartesian_positions_angstrom": [[-0.374, -1.018, -14.124], [-5.424, -0.593, -14.192], [-2.967, -5.144, -14.028], [-5.45, -3.473, -14.031], [-2.937, -2.17, -13.902], [-3.098, 0.833, -13.876], [-1.086, -2.616, -12.047], [-1.329, 0.282, -11.972], [-6.31, -1.976, -11.932], [-3.86, -3.826, -11.84], [-3.9, 2.357, -11.689], [-3.953, -0.684, -11.798], [-6.287, -2.25, -8.119], [-3.782, -2.238, -8.119], [-3.779, 1.322, -8.116], [-1.245, -2.242, -8.113], [-2.523, -3.969, -8.098], [-3.778, -5.802, -8.12], [-5.034, 3.169, -8.098], [-5.042, -3.945, -8.094], [-2.513, -0.392, -8.096], [-5.041, -0.397, -8.098], [-2.518, -4.48, -6.856], [-6.295, -1.754, -6.868], [-1.257, -1.75, -6.862], [-5.034, 2.644, -6.856], [-3.779, -5.309, -6.866], [-3.776, -1.748, -6.862], [-5.037, -0.917, -6.857], [-3.776, 1.812, -6.862], [-2.516, -0.915, -6.855], [-5.036, -4.474, -6.856], [-6.295, -2.685, -5.666], [-2.519, -7.11, -5.662], [-1.26, 0.878, -5.667], [-1.26, -2.686, -5.666], [-2.518, 0.013, -5.66], [-5.036, 0.011, -5.661], [-3.777, 0.876, -5.664], [-5.034, -3.546, -5.661], [-2.518, -3.548, -5.66], [-3.776, -2.681, -5.665], [-1.256, -1.78, -4.407], [-5.034, 2.67, -4.405], [-5.036, -4.45, -4.405], [-2.515, -0.892, -4.404], [-6.296, -1.779, -4.406], [-3.775, 1.782, -4.405], [-5.037, -0.891, -4.403], [-3.778, -5.339, -4.407], [-2.519, -4.452, -4.405], [-3.776, -1.778, -4.406], [-2.518, 0.0, -3.147], [-3.777, -2.67, -3.147], [-5.036, -3.561, -3.147], [-3.777, 0.89, -3.147], [0.0, 0.0, -3.147], [-1.259, -2.67, -3.147], [-2.518, -3.561, -3.147], [-1.259, 0.89, -3.147], [-5.036, 0.0, -3.147], [-6.294, -2.67, -3.147], [-3.777, -5.341, -1.888], [-2.518, -0.89, -1.888], [-3.777, -1.78, -1.888], [-5.036, -4.451, -1.888], [-6.294, -1.78, -1.888], [-5.036, 2.67, -1.888], [-1.259, -1.78, -1.888], [-2.518, -4.451, -1.888], [-3.777, 1.78, -1.888], [-5.036, -0.89, -1.888], [-2.518, -3.561, -0.629], [-1.259, 0.89, -0.629], [-2.518, 0.0, -0.629], [-3.777, -2.67, -0.629], [-5.036, 0.0, -0.629], [-6.294, -2.67, -0.629], [0.0, 0.0, -0.629], [-1.259, -2.67, -0.629], [-5.036, -3.561, -0.629], [-3.777, 0.89, -0.629], [-1.259, -1.78, 0.629], [-2.518, -4.451, 0.629], [-3.777, -5.341, 0.629], [-2.518, -0.89, 0.629], [-3.777, 1.78, 0.629], [-5.036, -0.89, 0.629], [-6.294, -1.78, 0.629], [-5.036, 2.67, 0.629], [-3.777, -1.78, 0.629], [-5.036, -4.451, 0.629], [0.0, 0.0, 1.888], [-1.259, -2.67, 1.888], [-2.518, -3.561, 1.888], [-1.259, 0.89, 1.888], [-5.036, -3.561, 1.888], [-3.777, 0.89, 1.888], [-5.036, 0.0, 1.888], [-6.294, -2.67, 1.888], [-2.518, 0.0, 1.888], [-3.777, -2.67, 1.888], [-6.294, -1.78, 3.147], [-5.036, 2.67, 3.147], [-1.259, -1.78, 3.147], [-2.518, -4.451, 3.147], [-3.777, -1.78, 3.147], [-5.036, -4.451, 3.147], [-3.777, 1.78, 3.147], [-5.036, -0.89, 3.147], [-3.777, -5.341, 3.147], [-2.518, -0.89, 3.147], [-2.518, -3.56, 4.4], [-1.26, 0.888, 4.413], [-5.035, 0.001, 4.4], [-6.295, -2.672, 4.408], [-2.519, 0.002, 4.414], [-5.033, -3.561, 4.41], [-2.516, -7.122, 4.414], [-3.775, -2.671, 4.41], [-1.259, -2.666, 4.389], [-3.776, 0.892, 4.407], [-2.523, -4.451, 5.656], [-6.294, -1.78, 5.662], [-5.038, 2.666, 5.672], [-3.775, -5.342, 5.671], [-5.033, -0.887, 5.656], [-3.774, 1.781, 5.668], [-2.51, -0.893, 5.675], [-5.035, -4.451, 5.671], [-1.258, -1.788, 5.633], [-3.777, -1.773, 5.671], [-6.301, -2.68, 6.93], [-2.515, -3.535, 6.896], [-5.04, 0.016, 6.896], [-1.258, -2.671, 6.887], [-5.035, -3.541, 6.934], [-2.519, -7.118, 6.965], [-1.251, 0.875, 6.954], [-3.78, -2.672, 6.944], [-3.768, 0.869, 6.922], [-2.506, 0.005, 6.974], [-2.501, -4.433, 8.098], [-6.296, -1.728, 8.105], [-3.76, -5.276, 8.126], [-5.085, 2.549, 8.15], [-5.049, -0.879, 8.111], [-5.046, -4.483, 8.119], [-3.781, -1.725, 8.167], [-2.449, -1.004, 8.166], [-1.256, -1.829, 8.068], [-3.78, 1.788, 8.112], [-6.326, -2.249, 9.361], [-2.47, -3.816, 9.32], [-2.392, -0.526, 9.511], [-5.152, -0.275, 9.318], [-5.063, 3.062, 9.45], [-5.054, -3.967, 9.385], [-3.731, -5.793, 9.416], [-3.674, 1.221, 9.34], [-0.655, -2.36, 11.128], [-3.876, -2.19, 9.46], [-1.492, -0.716, 11.945], [-3.848, -5.037, 11.721], [-3.956, -1.904, 12.187], [-6.708, -0.08, 12.352], [-6.588, -2.96, 12.415], [-4.017, 1.202, 12.237], [-2.256, 0.68, 14.219], [-4.774, -3.63, 14.128], [-2.384, -2.137, 14.45], [-2.441, -5.141, 14.474], [-4.921, 2.505, 14.425], [-4.914, -0.544, 14.304], [-3.967, 1.029, 16.698], [-1.529, -0.556, 16.711], [-6.53, 0.049, 16.816], [-6.498, -3.003, 16.774], [-4.089, -1.835, 16.753], [-4.11, -4.737, 16.651], [-4.838, -0.475, 19.005], [-2.434, -2.053, 19.023], [-2.409, -5.132, 18.964], [-4.899, 2.457, 18.923], [-4.765, -3.433, 18.981], [-2.326, 0.85, 18.994]]}}, {"contact_face": "(0001)", "contact_strains_percent": [-0.9, -2.9], "area_angstrom2": 35.9, "formula": "C96F16Ti30", "electron_barrier_eV": 2.1, "hole_barrier_eV": 3.19, "interface_energy_J_per_m2": -3.41, "rough_electron_barriers_at_the_semiconductors_upper_and_lower_faces_from_the_field_in_its_middle_eV": [2.73, 1.48], "k_mesh": [6, 4, 1], "largest_force_eV_per_angstrom": 0.399, "relaxation_settled": false, "thickest_mixed_layer_angstrom": 0.0, "contact_atoms": 30, "contact_atoms_over_3.6_angstrom_from_the_semiconductors": 30, "structure_from_the_learned_potential": {"lattice_angstrom": [[-5.035, 0.0, 0.0], [-2.518, -7.121, 0.0], [0.452, -1.658, 32.599]], "species": ["Ti", "Ti", "Ti", "Ti", "Ti", "Ti", "Ti", "Ti", "Ti", "Ti", "F", "F", "F", "F", "F", "F", "F", "F", "C", "C", "C", "C", "C", "C", "C", "C", "C", "C", "C", "C", "C", "C", "C", "C", "C", "C", "C", "C", "C", "C", "C", "C", "C", "C", "C", "C", "C", "C", "C", "C", "C", "C", "C", "C", "C", "C", "C", "C", "C", "C", "C", "C", "C", "C", "C", "C", "C", "C", "C", "C", "C", "C", "C", "C", "C", "C", "C", "C", "C", "C", "C", "C", "C", "C", "C", "C", "C", "C", "C", "C", "C", "C", "C", "C", "C", "C", "C", "C", "C", "C", "C", "C", "C", "C", "C", "C", "C", "C", "C", "C", "C", "C", "C", "C", "F", "F", "F", "F", "F", "F", "F", "F", "Ti", "Ti", "Ti", "Ti", "Ti", "Ti", "Ti", "Ti", "Ti", "Ti", "Ti", "Ti", "Ti", "Ti", "Ti", "Ti", "Ti", "Ti", "Ti", "Ti"], "cartesian_positions_angstrom": [[-5.419, -3.87, -12.725], [-2.893, -5.136, -12.736], [-0.371, -0.942, -12.75], [-2.984, -2.319, -12.658], [-5.505, -6.668, -12.639], [-3.772, -6.631, -10.638], [-1.271, -2.356, -10.615], [-3.857, -3.798, -10.427], [-6.367, -5.208, -10.339], [-3.837, -0.962, -10.168], [-6.307, -5.812, -8.17], [-3.775, -2.229, -8.164], [-1.265, -2.24, -8.16], [-3.771, -5.828, -8.137], [-5.029, -3.953, -8.138], [-5.034, -0.414, -8.142], [-2.526, -3.954, -8.142], [-2.53, -0.4, -8.136], [-6.299, -5.298, -6.867], [-1.261, -1.743, -6.863], [-3.776, -5.315, -6.855], [-5.037, -0.923, -6.85], [-3.782, -1.747, -6.852], [-5.032, -4.489, -6.856], [-2.526, -4.483, -6.855], [-2.525, -0.923, -6.849], [-6.298, -6.242, -5.681], [-5.037, -3.548, -5.676], [-1.26, -2.688, -5.673], [-3.779, -2.687, -5.668], [-2.517, -7.104, -5.668], [-5.038, -7.1, -5.666], [-2.52, -3.544, -5.669], [-3.776, -6.247, -5.667], [-1.259, -1.774, -4.41], [-2.522, -0.891, -4.405], [-3.782, -1.777, -4.405], [-2.522, -4.45, -4.405], [-5.036, -0.885, -4.407], [-5.032, -4.45, -4.409], [-6.296, -5.334, -4.408], [-3.776, -5.342, -4.403], [-5.036, -3.561, -3.147], [-6.294, -6.231, -3.147], [-2.518, -3.561, -3.147], [-3.777, -6.231, -3.147], [-2.518, 0.0, -3.147], [-3.777, -2.67, -3.147], [0.0, 0.0, -3.147], [-1.259, -2.67, -3.147], [-3.777, -1.78, -1.888], [-5.036, -4.451, -1.888], [-1.259, -1.78, -1.888], [-2.518, -4.451, -1.888], [-3.777, -5.341, -1.888], [-2.518, -0.89, -1.888], [-6.294, -5.341, -1.888], [-5.036, -0.89, -1.888], [-2.518, 0.0, -0.629], [-3.777, -2.67, -0.629], [0.0, 0.0, -0.629], [-1.259, -2.67, -0.629], [-2.518, -3.561, -0.629], [-3.777, -6.231, -0.629], [-5.036, -3.561, -0.629], [-6.294, -6.231, -0.629], [-3.777, -5.341, 0.629], [-2.518, -0.89, 0.629], [-6.294, -5.341, 0.629], [-5.036, -0.89, 0.629], [-1.259, -1.78, 0.629], [-2.518, -4.451, 0.629], [-3.777, -1.78, 0.629], [-5.036, -4.451, 0.629], [-2.518, -3.561, 1.888], [-3.777, -6.231, 1.888], [-5.036, -3.561, 1.888], [-6.294, -6.231, 1.888], [0.0, 0.0, 1.888], [-1.259, -2.67, 1.888], [-2.518, 0.0, 1.888], [-3.777, -2.67, 1.888], [-1.259, -1.78, 3.147], [-2.518, -4.451, 3.147], [-3.777, -1.78, 3.147], [-5.036, -4.451, 3.147], [-6.294, -5.341, 3.147], [-5.036, -0.89, 3.147], [-3.777, -5.341, 3.147], [-2.518, -0.89, 3.147], [-3.776, -6.234, 4.404], [-1.258, -2.673, 4.402], [-6.291, -6.23, 4.405], [-5.03, 0.003, 4.404], [-2.518, -0.002, 4.408], [-5.035, -3.557, 4.408], [-3.776, -2.671, 4.404], [-2.518, -3.559, 4.411], [-3.774, -5.326, 5.662], [-6.288, -5.324, 5.665], [-1.263, -1.765, 5.661], [-3.782, -1.761, 5.664], [-2.514, -4.474, 5.674], [-2.522, -0.912, 5.671], [-5.042, -0.91, 5.673], [-5.03, -4.471, 5.669], [-3.785, -6.257, 6.843], [-1.258, -2.704, 6.844], [-3.778, -2.704, 6.843], [-6.293, -6.261, 6.844], [-2.522, -7.072, 6.852], [-5.035, -3.527, 6.853], [-5.038, -7.09, 6.857], [-2.517, -3.527, 6.865], [-3.788, -5.709, 8.111], [-1.245, -2.136, 8.109], [-3.778, -2.139, 8.111], [-6.298, -5.713, 8.115], [-2.51, -0.432, 8.164], [-5.034, -0.418, 8.184], [-2.52, -3.994, 8.186], [-5.041, -3.992, 8.182], [-4.968, -2.626, 10.183], [-2.434, -6.87, 10.273], [-4.957, -5.454, 10.553], [-2.466, -4.01, 10.546], [-2.523, -1.174, 10.635], [-0.798, -1.176, 12.635], [-5.874, -3.955, 12.696], [-3.366, -5.504, 12.725], [-3.422, -2.625, 12.732], [-5.926, -6.819, 12.752], [-2.498, -6.885, 15.132], [-5.007, -5.422, 15.139], [-2.477, -4.032, 15.129], [-5.012, -2.582, 15.131], [-2.464, -1.173, 15.116], [-5.871, -6.891, 17.465], [-3.354, -5.419, 17.469], [-5.893, -4.03, 17.481], [-3.349, -2.59, 17.476], [-0.865, -1.156, 17.483]]}, "structure_relaxed_in_r2scan": {"lattice_angstrom": [[-5.035, 0.0, 0.0], [-2.518, -7.121, 0.0], [0.122, -1.54, 34.33]], "species": ["Ti", "Ti", "Ti", "Ti", "Ti", "Ti", "Ti", "Ti", "Ti", "Ti", "F", "F", "F", "F", "F", "F", "F", "F", "C", "C", "C", "C", "C", "C", "C", "C", "C", "C", "C", "C", "C", "C", "C", "C", "C", "C", "C", "C", "C", "C", "C", "C", "C", "C", "C", "C", "C", "C", "C", "C", "C", "C", "C", "C", "C", "C", "C", "C", "C", "C", "C", "C", "C", "C", "C", "C", "C", "C", "C", "C", "C", "C", "C", "C", "C", "C", "C", "C", "C", "C", "C", "C", "C", "C", "C", "C", "C", "C", "C", "C", "C", "C", "C", "C", "C", "C", "C", "C", "C", "C", "C", "C", "C", "C", "C", "C", "C", "C", "C", "C", "C", "C", "C", "C", "F", "F", "F", "F", "F", "F", "F", "F", "Ti", "Ti", "Ti", "Ti", "Ti", "Ti", "Ti", "Ti", "Ti", "Ti", "Ti", "Ti", "Ti", "Ti", "Ti", "Ti", "Ti", "Ti", "Ti", "Ti"], "cartesian_positions_angstrom": [[-5.464, -3.885, -14.118], [-2.933, -5.198, -14.108], [-0.296, -0.99, -14.076], [-2.953, -2.34, -14.038], [-5.485, -6.731, -14.06], [-3.78, -6.694, -11.988], [-1.24, -2.388, -11.973], [-3.843, -3.776, -11.897], [-6.328, -5.294, -11.893], [-3.741, -0.968, -11.558], [-6.29, -5.82, -8.102], [-3.77, -2.257, -8.109], [-1.251, -2.246, -8.111], [-3.781, -5.813, -8.107], [-5.042, -3.961, -8.097], [-5.036, -0.397, -8.101], [-2.524, -3.968, -8.092], [-2.516, -0.409, -8.102], [-6.296, -5.311, -6.857], [-1.258, -1.751, -6.861], [-3.778, -5.311, -6.86], [-5.034, -0.915, -6.858], [-3.773, -1.75, -6.859], [-5.037, -4.477, -6.856], [-2.52, -4.478, -6.851], [-2.515, -0.914, -6.857], [-6.292, -6.246, -5.663], [-5.037, -3.544, -5.663], [-1.26, -2.68, -5.663], [-3.776, -2.682, -5.661], [-2.519, -7.108, -5.66], [-5.033, -7.108, -5.659], [-2.517, -3.544, -5.658], [-3.778, -6.245, -5.665], [-1.259, -1.78, -4.403], [-2.515, -0.894, -4.405], [-3.776, -1.776, -4.404], [-2.518, -4.454, -4.404], [-5.037, -0.892, -4.403], [-5.035, -4.449, -4.406], [-6.292, -5.341, -4.404], [-3.778, -5.34, -4.407], [-5.036, -3.561, -3.147], [-6.294, -6.231, -3.147], [-2.518, -3.561, -3.147], [-3.777, -6.231, -3.147], [-2.518, 0.0, -3.147], [-3.777, -2.67, -3.147], [0.0, 0.0, -3.147], [-1.259, -2.67, -3.147], [-3.777, -1.78, -1.888], [-5.036, -4.451, -1.888], [-1.259, -1.78, -1.888], [-2.518, -4.451, -1.888], [-3.777, -5.341, -1.888], [-2.518, -0.89, -1.888], [-6.294, -5.341, -1.888], [-5.036, -0.89, -1.888], [-2.518, 0.0, -0.629], [-3.777, -2.67, -0.629], [0.0, 0.0, -0.629], [-1.259, -2.67, -0.629], [-2.518, -3.561, -0.629], [-3.777, -6.231, -0.629], [-5.036, -3.561, -0.629], [-6.294, -6.231, -0.629], [-3.777, -5.341, 0.629], [-2.518, -0.89, 0.629], [-6.294, -5.341, 0.629], [-5.036, -0.89, 0.629], [-1.259, -1.78, 0.629], [-2.518, -4.451, 0.629], [-3.777, -1.78, 0.629], [-5.036, -4.451, 0.629], [-2.518, -3.561, 1.888], [-3.777, -6.231, 1.888], [-5.036, -3.561, 1.888], [-6.294, -6.231, 1.888], [0.0, 0.0, 1.888], [-1.259, -2.67, 1.888], [-2.518, 0.0, 1.888], [-3.777, -2.67, 1.888], [-1.259, -1.78, 3.147], [-2.518, -4.451, 3.147], [-3.777, -1.78, 3.147], [-5.036, -4.451, 3.147], [-6.294, -5.341, 3.147], [-5.036, -0.89, 3.147], [-3.777, -5.341, 3.147], [-2.518, -0.89, 3.147], [-3.774, -6.235, 4.402], [-1.255, -2.669, 4.416], [-6.296, -6.238, 4.4], [-5.035, -0.004, 4.412], [-2.516, -0.006, 4.404], [-5.036, -3.566, 4.38], [-3.783, -2.668, 4.415], [-2.52, -3.553, 4.418], [-3.781, -5.325, 5.644], [-6.291, -5.326, 5.643], [-1.252, -1.768, 5.723], [-3.778, -1.771, 5.703], [-2.518, -4.466, 5.679], [-2.516, -0.903, 5.676], [-5.03, -0.893, 5.708], [-5.038, -4.456, 5.636], [-3.797, -6.226, 6.848], [-1.204, -2.786, 6.892], [-3.82, -2.773, 6.879], [-6.273, -6.224, 6.858], [-2.52, -7.033, 6.893], [-5.035, -3.596, 6.807], [-5.035, -7.081, 6.841], [-2.516, -3.547, 6.902], [-3.88, -5.636, 8.072], [-1.198, -2.267, 8.263], [-3.843, -2.225, 8.162], [-6.186, -5.642, 8.095], [-2.494, -0.544, 8.071], [-5.053, -0.379, 8.196], [-2.526, -4.04, 8.182], [-4.592, -4.091, 9.746], [-5.568, -2.463, 10.424], [-2.77, -6.817, 10.788], [-5.492, -5.361, 11.003], [-2.948, -3.866, 10.904], [-2.972, -1.087, 11.104], [-1.155, -1.133, 13.01], [-6.295, -3.854, 13.074], [-3.72, -5.426, 13.046], [-3.875, -2.576, 13.107], [-6.287, -6.768, 13.231], [-2.879, -6.792, 15.522], [-5.346, -5.317, 15.537], [-2.828, -3.957, 15.527], [-5.36, -2.49, 15.499], [-2.814, -1.113, 15.528], [-6.222, -6.803, 17.808], [-3.7, -5.346, 17.822], [-6.239, -3.928, 17.833], [-3.715, -2.519, 17.832], [-1.203, -1.088, 17.838]]}}], "notes_on_the_results": {"notes": ["in cells 1, 2 and 3 some or most of the terminating atoms have left the carbon, so the face is no longer as it's named", "the relaxation of cells 1, 2 and 3 stopped before it had settled, so those values aren't a fully relaxed interface's"]}, "run_times": ["structure search with the learned potential PET-MAD, 4 runs (108 to 222 atoms): 1,311 to 2,233 s each on 16 vCPUs (AMD EPYC, Intel Xeon).", "r²SCAN relaxation in our DFT code, 3 runs (142 to 222 atoms): 411 to 1,498 s each on 16 vCPUs (AMD EPYC).", "r²SCAN single point in our DFT code, 3 runs (142 to 222 atoms): 437 to 2,671 s each on 16 vCPUs (AMD EPYC, Intel Xeon)."]}